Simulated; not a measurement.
{"formula": "Li3Fe3CrO8", "space_group": "C2/m", "property": "relaxed structure and formation energy", "method": {"name": "r²SCAN+U (U = 2.5 eV on Fe and 1 eV on Cr)", "program": "dft", "known_error": "On oxides and halides with a U in our tests, it missed measured formation enthalpies by 0.03 eV per atom and volumes by 1% on average. Its competing phases and elements may have used any of our builds. Put on one zero, their energies agreed within 0.13 meV per atom in nine of ten, but about one magnetic run in fifty ended in another state."}, "notes": ["A learned potential took the relaxation's first steps, and DFT finished it. No distortion of lower symmetry was looked for, except any that an order of spins or orbitals brings, so the crystal may be unstable against one.", "The hull is built from a list of measured and predicted phases of these elements, in the same method. Most of those were relaxed by a learned potential and then loosely by DFT, which in a few left the potential's cell as it was.", "The energies of the metals with a U, and of O₂, F₂ and Cl₂, each have a shift that is fitted to measured formation enthalpies.", "A label such as Li1 counts that element's sites, in the structure's order.", "The formation energy is relative to bcc Li, Fe's fitted energy, Cr's fitted energy and O₂'s fitted energy.", "In our tests on oxides, the gap in r²SCAN with a U missed measured ones by 0.5 eV on average, and was about as often too wide as too narrow.", "r²SCAN+U can choose the wrong magnetic order, or give one to a crystal that really has none.", "With a U, an order of the d orbitals can distort a crystal far more than it really does."], "caution": "Some of these results are doubtful; see the notes after them.", "values": {"formation_energy_eV_per_atom": -1.919, "energy_above_hull_meV_per_atom": 83, "band_gap_eV": 0.72, "gap_is_direct": false, "least_direct_gap_eV": 0.81, "density_g_per_cm3": 4.23, "volume_Å3_per_atom": 9.65, "magnetic_order": "ferrimagnetic", "kind_of_order_is_decided_in_this_method": false, "net_moment_μB_per_formula_unit": 3.0, "dimensions_of_bonding": 3, "is_polar": false, "nearest_neighbours_Å": {"Cr–O": 1.9, "Fe–O": 2.0, "Li–O": 2.13}, "neighbours": {"Li1 and Li2": "6 O at 2.13 to 2.21 Å [LiO₆ octahedron, angles 80 to 100°]", "Fe1 and Fe2": "6 O at 2.00 to 2.06 Å [FeO₆ octahedron, angles 80 to 100°]", "Cr": "6 O (4 at 1.90 and 2 at 1.96 Å) [CrO₆ octahedron, angles 87 to 93°]", "O1 and O3": "1 Cr at 1.90 to 1.96 Å, 2 Fe at 2.02 to 2.06 Å and 2 Li at 2.13 to 2.16 Å", "O2": "3 Fe (1 at 2.00 and 2 at 2.02 Å) and 3 Li (2 at 2.13 and 1 at 2.21 Å)"}, "shortest_distances_of_other_pairs_Å": {"Li–Li": 2.93, "Fe–Fe": 2.93, "Fe–Cr": 2.93, "Li–Fe": 2.94, "Li–Cr": 2.94}, "lowest_mixture_of_other_formulas": [{"formula": "LiFeO2", "space_group": "I4_1/amd", "share_of_atoms": 0.356, "formation_energy_eV_per_atom": -1.949, "structure_is_from": "the Materials Project"}, {"formula": "LiFe5O8", "space_group": "P4_332", "share_of_atoms": 0.311, "formation_energy_eV_per_atom": -1.789, "structure_is_from": "the Materials Project"}, {"formula": "LiCrO2", "space_group": "R-3m", "share_of_atoms": 0.178, "formation_energy_eV_per_atom": -2.41, "structure_is_from": "the Materials Project"}, {"formula": "Li2CrO4", "space_group": "R-3", "share_of_atoms": 0.156, "formation_energy_eV_per_atom": -2.08, "structure_is_from": "the Materials Project"}], "energy_above_that_mixture_meV_per_atom": 83}, "structure": {"cell": {"a": 10.246, "b": 5.867, "c": 5.873, "beta": 124.93}, "sites": [["Li", "2a", 0, 0, 0], ["Li", "4e", 0.25, 0.25, 0], ["Fe", "2d", 0, 0.5, 0.5], ["Fe", "4f", 0.25, 0.25, 0.5], ["Cr", "2c", 0, 0, 0.5], ["O", "4i", 0.2331, 0, 0.7193], ["O", "4i", 0.2626, 0, 0.2756], ["O", "8j", 0.0062, 0.2339, 0.2826]], "relaxed_in": "r²SCAN+U (U = 2.5 eV on Fe and 1 eV on Cr)", "before_relaxation": {"source": "a calculated one from the Alexandria database", "space_group": "R-3m", "cell": {"a": 5.953, "c": 14.722}, "sites": [["Li", "9d", 0.5, 0, 0.5], ["Fe", "9e", 0.5, 0, 0], ["Cr", "3a", 0, 0, 0], ["O", "6c", 0, 0, 0.2582], ["O", "18h", 0.1583, 0.8417, 0.0723]]}}, "notes_on_the_results": {"notes": ["The crystal's structure is within 0.1 Å of space group R-3m.", "The crystal's relaxation began in space group R-3m with 15 atoms in the primitive cell, and didn't keep that symmetry.", "Through its 6 O, each Li shares edges with 4 Li, 4 Fe and 2 Cr, and corners with 6 Fe. Through its 6 O, each Fe shares edges with 4 Li, 4 Fe and 2 Cr, and corners with 6 Li. Through its 6 O, Cr shares edges with 6 Li and 6 Fe.", "Another structure of this formula, one from the Materials Project in space group Cmc2_1, lies 11 meV per atom above the crystal.", "The magnetic order is undecided, since the lowest states are too close to rank with confidence.", "Occupations of the d shells' natural orbitals, out of 1 for each spin, with U = 1 eV on Cr and 2.5 eV on Fe: Fe2, majority 1.00 × 3, 0.99 × 2 and minority 0.29, 0.26, 0.09 × 2, 0.08; Fe1, majority 1.00 × 3, 0.99, 0.97 and minority 0.27 × 2, 0.11, 0.10, 0.08; Cr, majority 0.98 × 2, 0.43, 0.38, 0.36 and minority 0.35, 0.32, 0.17, 0.15, 0.14.", "The electrons with a U may settle in several states, and this is the lowest that a search found in this cell. The orbitals with a U have less symmetry than the starting structure, and the atoms were free to follow.", "The band gap runs from the top of the valence bands at the zone-boundary point k = (1, 0, 0) in the majority spin to the bottom of the conduction bands at a point near k = (0, 0.71, 0) in the other. The least direct gap within one spin lies at the zone-boundary point k = (1, 0, 0). Here k is in the reciprocal axes of the conventional cell."]}, "run_times": {"relaxation_and_ground_state": ["The learned potential PET-OMat, first guess at the structure, which DFT may not use (15 atoms): 7 s on 4 vCPUs (Intel Xeon).", "r²SCAN+U single point, 3 runs (15 atoms, spin-polarised): from 11 s (5×5×5 k-mesh, light settings) to 38 s (128 k-points, light settings) on 4 vCPUs, summing to 83 s.", "r²SCAN+U search for the lowest filling of the orbitals, 4 runs (15 atoms, 16 k-points, spin-polarised, light settings): 23 s to 8.2 min each on 4 vCPUs (Intel Xeon), summing to 11 min.", "r²SCAN+U single point, 25 runs: from 4 s (15 atoms, 108 k-points, light settings) to 64 s (15 atoms, 4×4×4 k-mesh, spin-polarised) on 4 vCPUs, summing to 12 min.", "r²SCAN+U single point, 9 runs (spin-polarised): from 5 s (30 atoms, 49 k-points, light settings) to 29 s (30 atoms, 64 k-points, light settings) on 16 vCPUs, summing to 2.3 min.", "r²SCAN+U relaxation, 5 runs (spin-polarised): from 7 s (15 atoms, 5×5×5 k-mesh, 7 steps) to 80 s (30 atoms, 64 k-points, 6 steps) on 16 vCPUs, summing to 3.2 min.", "r²SCAN+U single point with band energies, 3 runs (15 atoms, 300 k-points, spin-polarised): from 11 s (bands at 240 k-points) to 17 s (bands at 30 k-points) on 16 vCPUs, summing to 43 s.", "Together these used 3.3 vCPU-hours."]}}